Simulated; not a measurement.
{"formula": "Sr4Al6O12(SO4)", "space_group": "I-43m", "property": "second-order optical susceptibility", "method": {"name": "r²SCAN perturbation theory to third order, for the electrons at low frequency with the ions held", "program": "The DFT code, with our own scripts for the figures over directions", "known_error": "In our tests on 17 crystals with gaps over 1.5 eV in r²SCAN, a main entry was typically 15% from the one measured with infrared light and at worst 3 times it, in NaNO₂, and small entries were far rougher."}, "notes": ["The response has local fields but no excitons, and keeps r²SCAN's own gap, which is about 4.6 eV on its k-mesh, though a mesh can miss the band edges.", "d is half of χ⁽²⁾, in Voigt's notation with x, y and z along a, b and c. Symmetry, and Kleinman's at low frequency, gives the entries that aren't listed, and all change sign in the inverted crystal.", "A powder's d is Kurtz and Perry's root mean square over orientations, which ignores phase matching. The largest d is a size, without its sign.", "Miller's ratio is the powder's d over the cube of the mean linear susceptibility.", "A direction in square brackets is a lattice vector's.", "The remaining notes are on the crystal's structure and ground state.", "The gap in r²SCAN is typically 20 to 30% too narrow, by our tests."], "caution": "Some of these results are doubtful; see the notes after them.", "values": {"powder_d_pm_per_V": 0.18, "largest_d_with_pump_and_harmonic_polarised_alike_pm_per_V": 0.25, "light_polarised_for_that_d": "along [111]", "d_pm_per_V": {"d14": -0.22}, "refractive_index": 1.565, "miller_ratio_pm_per_V": 0.061}, "structure": {"cell": {"a": 9.494}, "sites": [["Sr", "8c", 0.2374, 0.2374, 0.2374], ["Al", "12d", 0.25, 0.5, 0], ["S", "2a", 0, 0, 0], ["O", "8c", 0.0899, 0.0899, 0.0899], ["O", "24g", 0.1588, 0.1588, 0.4902]], "relaxed_in": "r²SCAN", "starting_structure": "a calculated one from the Open Quantum Materials Database"}, "ground_state": {"method": "r²SCAN", "program": "dft", "energy_above_hull_meV_per_atom": 9, "magnetic_order": "none"}, "notes_on_the_results": {"notes": ["A vibration at Γ is imaginary, at 53i cm⁻¹, so in r²SCAN the crystal would distort, unless zero-point motion or heat holds it. The values are for the structure as it stands.", "The remaining notes are on the crystal's structure and ground state.", "The crystal lies 9 meV per atom above another structure of this formula, in space group Aem2."]}, "run_times": {"this_property": ["r²SCAN DFPT Raman tensors and χ⁽²⁾ with their ground state (27 atoms, 2×2×2 k-mesh, 3×3×3 k-mesh for the density and further k-points of its own for the field's response): 41 s on 16 vCPUs (AMD EPYC)."]}}